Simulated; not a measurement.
{"material": "amorphous Ge₃₂Sb₂₇Te₂₄Se₁₇", "family": "infrared chalcogenide glasses", "design": {"base": "Ge", "second": "Te", "second_percent": 24, "third": "Sb", "third_percent": 27, "fourth": "Se", "fourth_percent": 17}, "nominal_atomic_percent": {"Ge": 32.0, "Sb": 27.0, "Se": 17.0, "Te": 24.0}, "method": "One cell of this glass, which learned potentials quenched from the melt and DFT then relaxed. One cell's values scatter about the glass's. The melts were cooled under a load, which was chosen to bring six trial glasses near their measured densities. So fast a quench leaves more disorder than a real glass has, and the composition may really crystallise or unmix. VASP then calculated the cells in r²SCAN+rVV10 at one k-point, without spin. A cell counts as relaxed if no force is over 0.15 eV/Å. A learned potential proposes how the ions follow a strain or a field, and directions in which it slides are pinned. That can leave one cell's modulus a fifth too high. The moduli are Voigt's averages, an upper bound. Neighbours are counted within 0.4 Å of the sum of their covalent radii but not across four-membered rings, and their means are over the atoms. The mean bond length averages each kind of bond's median. The formation energy is from the elements' crystals and molecules, whose runs had their own cutoff and k-meshes, with no correction. The electrons' responses are plain r²SCAN's. The spectrum is of independent electrons on a finer mesh, with the empty bands raised by HSE06's shift. Tauc's line is fitted where α is 100,000 to 400,000 per cm. The index is at 1550 nm, from that spectrum alone. The index leaves out the defects' absorption, below the Tauc gap or under 0.25 eV in r²SCAN. A nearly gapless cell's index can be a fifth from the others'.", "check_against_measurements": {"summary": "Against measurements on chalcogenide films and glasses, this method's mean error, and its root-mean-square error in a change, were: density 3% low and 4% (32 cases, and 1 with no value); Young's modulus 14% low and 20% (32 cases); index 7% high and 11% (18 cases); dielectric constant κ 4% high and 24% (8 cases, and 2 with no value); Tauc gap 22% low and 29% (27 cases). Over amorphous materials of all sorts, they were 1% high and 2% for 50 bond lengths, and 1% high and 13% for 53 coordination numbers. Between like materials the Tauc gap did no better than predicting no change. There were too few cases to judge dielectric constant κ. No formation energy or thermal conductivity was compared.", "properties": {"density": {"bar": "met", "least_change_taken_as_resolved": "10%"}, "Young's modulus": {"bar": "missed, with an error in a change of 20%, against a bar of 13% and 44% for predicting no change", "least_change_taken_as_resolved": "22%"}, "refractive index": {"bar": "missed, with an error in a change of 11%, against a bar of 3.5% and 22% for predicting no change", "least_change_taken_as_resolved": "13%"}, "mean bond length": {"bar": "missed, with an error in a change of 2.7% among films, against a bar of 2% and 22% for predicting no change", "least_change_taken_as_resolved": "4%"}, "mean coordination number": {"bar": "missed, with an error in a change of 13% (15% among films), against a bar of 10% and 69% for predicting no change", "least_change_taken_as_resolved": "17%"}}, "failed": {"Tauc gap, between like materials": "an error in a change of 29%, against a bar of 9% and 24% for predicting no change"}}, "atoms_in_the_cell": {"Ge": 31, "Sb": 26, "Se": 17, "Te": 23}, "density_g_per_cm3": 5.487, "youngs_modulus_gpa": 27.822, "mean_coordination": 2.99, "mean_bond_length_angstrom": 2.682, "formation_energy_ev_per_atom": 0.015, "bulk_modulus_gpa": 20.103, "shear_modulus_gpa": 10.959, "failures": [], "structure_from_the_learned_potential": {"cubic_cell_side_angstrom": 14.239, "positions_angstrom": {"Ge": [[7.471, 10.594, 8.652], [6.723, 0.061, 7.618], [11.555, 9.598, 12.945], [11.941, 1.766, 5.52], [13.207, 9.621, 11.113], [5.42, 7.527, 1.427], [7.059, 8.174, 5.474], [12.425, 6.371, 1.253], [9.012, 6.932, 8.867], [11.36, 12.232, 5.168], [0.592, 13.059, 6.263], [9.548, 11.002, 12.412], [13.036, 13.971, 4.796], [12.554, 8.057, 9.243], [7.34, 3.963, 8.756], [4.853, 7.564, 10.904], [1.811, 14.001, 3.159], [0.65, 3.497, 3.747], [3.966, 2.826, 4.772], [2.961, 10.063, 13.292], [5.093, 9.478, 4.778], [3.744, 0.216, 1.633], [0.525, 14.2, 8.599], [7.463, 0.013, 2.341], [11.504, 2.189, 13.643], [1.198, 8.742, 12.039], [9.436, 3.271, 7.66], [5.315, 9.676, 12.266], [2.779, 6.558, 3.985], [9.084, 9.523, 5.149], [1.917, 5.52, 14.18]], "Sb": [[8.697, 12.203, 4.963], [4.367, 6.334, 13.387], [4.364, 13.826, 13.322], [3.598, 11.114, 8.403], [5.246, 10.258, 2.204], [12.922, 12.357, 10.766], [5.472, 5.19, 7.192], [1.536, 2.818, 0.267], [3.93, 2.45, 8.264], [8.06, 7.745, 13.253], [7.4, 10.478, 13.928], [3.068, 1.934, 12.21], [10.16, 9.078, 2.733], [0.297, 4.179, 10.327], [11.614, 11.543, 7.718], [7.387, 5.576, 4.966], [10.91, 8.809, 7.069], [13.83, 12.882, 13.475], [7.912, 3.249, 0.119], [13.187, 8.453, 5.317], [9.465, 3.82, 2.634], [10.245, 13.406, 11.572], [5.301, 3.805, 12.15], [9.754, 1.268, 3.971], [12.378, 4.57, 8.442], [12.52, 10.535, 3.514]], "Se": [[10.711, 7.424, 13.599], [9.542, 5.518, 6.581], [4.893, 5.889, 3.148], [12.934, 3.914, 5.231], [2.199, 12.217, 4.666], [5.262, 13.351, 3.082], [9.776, 3.379, 12.552], [8.611, 12.05, 2.34], [0.327, 6.492, 12.648], [7.831, 5.422, 10.538], [11.34, 6.805, 3.455], [7.716, 6.803, 1.448], [2.661, 8.485, 10.116], [11.271, 6.236, 10.21], [1.805, 1.49, 4.899], [13.779, 14.015, 2.483], [2.25, 4.677, 5.363]], "Te": [[12.129, 3.504, 1.621], [13.432, 10.297, 0.384], [13.678, 1.914, 12.221], [5.474, 11.602, 6.301], [7.221, 0.495, 13.891], [4.107, 2.81, 1.922], [0.938, 6.771, 2.103], [9.3, 9.426, 10.338], [6.288, 7.883, 7.985], [10.928, 13.996, 0.171], [11.846, 0.894, 7.948], [0.287, 6.518, 8.26], [6.532, 1.713, 9.851], [7.783, 2.004, 5.888], [3.282, 13.942, 8.976], [2.528, 10.533, 1.605], [0.997, 2.597, 8.001], [5.633, 11.58, 10.437], [2.834, 8.537, 5.65], [8.888, 12.915, 8.509], [0.073, 10.572, 7.232], [2.089, 12.211, 12.044], [3.734, 4.822, 9.985]]}}, "structure_relaxed_by_dft": {"cubic_cell_side_angstrom": 14.316, "positions_angstrom": {"Ge": [[7.706, 10.533, 8.733], [5.303, 0.595, 7.894], [11.657, 9.745, 13.113], [11.749, 1.828, 5.651], [13.303, 9.724, 11.253], [5.385, 7.586, 1.424], [7.249, 8.162, 5.453], [12.571, 6.441, 1.336], [9.175, 6.72, 8.918], [11.469, 12.279, 5.177], [0.533, 13.134, 6.31], [9.626, 11.034, 12.44], [13.045, 14.151, 4.883], [12.578, 8.087, 9.453], [7.54, 3.654, 8.628], [4.666, 7.56, 11.159], [1.83, 14.215, 3.213], [0.539, 3.574, 3.76], [3.871, 3.225, 5.03], [2.972, 10.069, 13.55], [5.257, 9.527, 4.838], [3.741, 0.307, 1.629], [0.326, 14.198, 8.696], [7.546, 14.253, 2.176], [11.541, 2.243, 13.599], [1.112, 8.765, 12.313], [9.482, 2.88, 7.181], [5.362, 9.666, 12.463], [2.822, 6.673, 3.956], [9.261, 9.563, 5.141], [1.916, 5.601, 14.19]], "Sb": [[8.818, 12.239, 4.939], [4.425, 6.202, 13.521], [4.199, 13.86, 13.344], [3.839, 10.969, 8.49], [5.328, 10.319, 2.241], [13.0, 12.415, 10.822], [5.758, 5.179, 7.084], [1.638, 2.885, 0.147], [3.748, 2.814, 7.809], [8.234, 7.63, 13.289], [7.596, 10.351, 14.045], [2.945, 1.83, 12.074], [10.454, 9.107, 2.774], [0.451, 4.243, 10.307], [11.65, 11.57, 7.769], [7.666, 5.532, 4.933], [10.898, 8.818, 7.189], [13.745, 13.289, 13.508], [7.906, 3.365, 0.032], [13.364, 8.421, 5.682], [9.586, 3.838, 2.428], [10.249, 13.407, 11.382], [5.308, 3.499, 11.943], [9.565, 1.215, 3.617], [12.458, 4.632, 8.655], [12.819, 10.464, 3.78]], "Se": [[10.843, 7.506, 13.762], [9.752, 5.364, 6.584], [4.935, 5.951, 3.185], [12.935, 3.915, 5.269], [2.314, 12.503, 4.785], [5.36, 13.775, 3.173], [9.778, 3.456, 12.553], [8.601, 12.047, 2.297], [0.232, 6.453, 12.714], [7.955, 5.144, 10.427], [11.484, 6.811, 3.538], [7.708, 6.915, 1.487], [2.523, 8.508, 10.37], [11.473, 6.192, 10.569], [1.788, 1.649, 4.895], [13.855, 14.24, 2.575], [2.034, 4.943, 5.396]], "Te": [[12.265, 3.578, 1.484], [13.099, 10.897, 0.641], [13.544, 1.904, 11.998], [5.603, 11.669, 6.386], [7.26, 0.589, 13.944], [4.044, 2.915, 1.705], [1.065, 7.021, 2.008], [9.347, 9.278, 10.517], [6.557, 7.855, 8.01], [11.029, 14.169, 0.206], [12.081, 1.006, 8.232], [0.299, 6.593, 8.407], [6.647, 1.558, 10.078], [7.588, 1.916, 5.51], [3.271, 13.704, 9.142], [2.592, 10.662, 1.796], [0.922, 2.495, 8.023], [5.832, 11.469, 10.536], [2.928, 8.634, 5.637], [9.092, 12.903, 8.627], [0.208, 10.611, 7.339], [2.07, 12.189, 12.244], [4.004, 4.937, 9.857]]}}, "run_times": ["melt and quench on a learned NEP in LAMMPS, and an anneal on PET-MAD-S 1.6, 6 runs (97 to 103 atoms): 1,117 to 1,240 s each on 4 vCPUs (AMD EPYC).", "r²SCAN+rVV10 relaxation in VASP, 6 runs (97 to 103 atoms): 322 to 1,693 s each on 16 vCPUs (AMD EPYC).", "r²SCAN response to a field in VASP, 3 runs (97 to 103 atoms): 3,188 to 6,381 s each on 16 vCPUs (AMD EPYC).", "r²SCAN+rVV10 elastic constants in VASP, 6 runs (97 to 103 atoms): 808 to 1,514 s each on 16 vCPUs (AMD EPYC, Intel Xeon).", "HSE06 levels in VASP, 4 runs (97 to 103 atoms): 166 to 208 s each on 16 vCPUs (AMD EPYC, Intel Xeon).", "r²SCAN optical spectrum in VASP, 4 runs (97 to 103 atoms): 526 to 618 s each on 16 vCPUs (AMD EPYC, Intel Xeon).", "r²SCAN+rVV10 force constants in VASP, 2 runs (103 atoms): 636 to 712 s each on 16 vCPUs (AMD EPYC).", "r²SCAN response to a field in VASP, with no result: 6,693 s on 16 vCPUs (AMD EPYC)."]}